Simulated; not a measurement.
{"formula": "Rb2Sn2BiP", "space_group": "P3m1", "property": "Bader charges", "method": {"name": "r²SCAN+rVV10, with Bader's analysis of the density", "program": "our DFT code", "known_error": "In our tests on over 100 crystals, our DFT code's and VASP's mean charges of an element differed by 0.01 e in the median, and by about 0.3 e at most, in perchlorates, where our DFT code's match a calculation with all the electrons."}, "notes": ["Sites are numbered by element in the order of the structure's list, and are given only where an element's atoms differ by 0.05 e or more.", "A Bader charge is not an oxidation state: in a salt it's usually smaller, and in an alloy it also counts how the atoms share the space.", "Our own script averages the atoms' charges, and gives any maximum of the density on a bond between two like atoms of a non-metal or metalloid to those atoms.", "Electrons between the atoms, as in an electride, count as an atom's unless the density has a maximum there.", "The values leave out spin–orbit coupling."], "caution": "The crystal's structure or ground state is in some doubt; see the notes after the results.", "values": {"mean_charges_e": {"Rb": 0.72, "Sn": 0.13, "Bi": -0.61, "P": -1.09}, "charges_of_unlike_sites_e": {"Sn1": 0.34, "Sn2": -0.08}, "mean_basin_volumes_Å3": {"Rb": 30.5, "Sn": 37.3, "Bi": 42.7, "P": 34.2}}, "structure": {"cell": {"a": 4.283, "c": 13.381}, "sites": [["Rb", "1a", 0, 0, 0], ["Rb", "1b", "1/3", "2/3", 0.4697], ["Sn", "1c", "2/3", "1/3", 0.2601], ["Sn", "1c", "2/3", "1/3", 0.7877], ["Bi", "1a", 0, 0, 0.672], ["P", "1b", "1/3", "2/3", 0.1734]], "relaxed_in": "r²SCAN+rVV10", "starting_structure": "a calculated one from the Open Quantum Materials Database"}, "ground_state": {"method": "r²SCAN+rVV10", "program": "our DFT code", "energy_above_hull_meV_per_atom": 47, "magnetic_order": "none"}, "notes_on_the_results": {"notes": ["The remaining notes are on the crystal's structure and ground state.", "The ground state's bands, in r²SCAN+rVV10, touch or overlap only slightly, and that functional can close a real gap."]}, "run_times": {"this_property": ["Our DFT code, r²SCAN+rVV10 single point with Bader charges (6 atoms, 576 k-points): 61 s on 4 vCPUs (Intel Xeon)."]}}